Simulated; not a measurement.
{"formula": "La3Sc2Ga4", "space_group": "C2/m", "property": "plasma frequency and Fermi velocity", "method": {"name": "r²SCAN", "program": "The DFT code and BoltzTraP2 26.3.1", "known_error": "In our tests on 28 metals, its plasma frequencies missed the measured ones by 13% in the median and were mostly too high, most of all in the magnets Fe and FeSn, at 1.7 and 2.6 times the measured."}, "notes": ["BoltzTraP2 interpolated the bands from 792 irreducible k-points. The sums over the Fermi surface are at 300 K, without spin–orbit coupling. The plasma frequency is Drude's, unscreened. All electrons are taken to have one mean free path λ, which isn't calculated. Correlations that make electrons heavier are left out."], "values": {"plasma_frequency_eV": 2.07, "rms_fermi_velocity_1e5_m_per_s": 2.5, "resistivity_times_mean_free_path_1e-16_ohm_m2": 31.2, "lowest_plasma_frequency_eV": 1.63, "highest_plasma_frequency_eV": 2.66, "resistivity_times_mean_free_path_along_best_axis_1e-16_ohm_m2": 21.3, "resistivity_times_mean_free_path_along_worst_axis_1e-16_ohm_m2": 44.6}, "structure": {"cell": {"a": 12.052, "b": 4.493, "c": 9.113, "beta": 108.04}, "sites": [["La", "2a", 0, 0, 0], ["La", "4i", 0.3864, 0, 0.303], ["Sc", "4i", 0.3103, 0, 0.6475], ["Ga", "4i", 0.0821, 0, 0.4152], ["Ga", "4i", 0.2715, 0, 0.9356]], "relaxed_in": "r²SCAN", "starting_structure": "a calculated one from the Alexandria database"}, "ground_state": {"method": "r²SCAN", "program": "dft", "energy_above_hull_meV_per_atom": 77, "magnetic_order": "none"}, "notes_on_the_results": {"notes": ["The plasma frequency is 2.66 eV at 20° from a, 1.77 at 20° from the normal to the ab plane and 1.63 along b, with a root mean square of 2.07. On their own k-mesh, these sums have 0.68 states per eV and atom at the Fermi level.", "The resistivity times λ is 21.3 × 10⁻¹⁶ Ω m² at 2° from [10−1], 37.2 at 18° from [101] and 44.6 along b, with a harmonic mean of 31.2."]}, "run_times": {"this_property": ["r²SCAN single point with band energies, 5 runs (9 atoms, 240 k-points): from 13 s (bands at 104 k-points) to 26 s (bands at 792 k-points) on 16 vCPUs, summing to 1.7 min.", "BoltzTraP2, band interpolation and Boltzmann transport, 3 runs (9 atoms, 6 bands): from 4 s (104 irreducible k-points) to 5 s (792 irreducible k-points) on 4 vCPUs (Intel Xeon), summing to 13 s.", "Together these used 29 vCPU-minutes."]}}